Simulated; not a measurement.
{"formula": "Gd5Ge3C", "space_group": "P6_3/mcm", "property": "Bader charges", "method": {"name": "r²SCAN, with Bader's analysis of the density", "program": "our DFT code", "known_error": "In our tests on over 100 crystals, our DFT code's and VASP's mean charges of an element differed by 0.01 e in the median, and by about 0.3 e at most, in perchlorates, where our DFT code's match a calculation with all the electrons."}, "notes": ["Sites are numbered by element in the order of the structure's list, and are given only where an element's atoms differ by 0.05 e or more.", "A Bader charge is not an oxidation state: in a salt it's usually smaller, and in an alloy it also counts how the atoms share the space.", "Our own script averages the atoms' charges, and gives any maximum of the density on a bond between two like atoms of a non-metal or metalloid to those atoms.", "Electrons between the atoms, as in an electride, count as an atom's unless the density has a maximum there.", "The remaining notes are on the crystal's structure and ground state.", "r²SCAN can choose the wrong magnetic order in a metal."], "caution": "The crystal's structure or ground state is in some doubt; see the notes after the results.", "structure": {"cell": {"a": 8.622, "c": 6.506}, "sites": [["Gd", "4d", "1/3", "2/3", 0], ["Gd", "6g", 0.2209, 0, 0.25], ["Ge", "6g", 0.5892, 0, 0.25], ["C", "2b", 0, 0, 0]], "relaxed_in": "r²SCAN", "starting_structure": "a calculated one from the Open Quantum Materials Database"}, "values": {"mean_charges_e": {"Gd": 1.48, "Ge": -1.8, "C": -1.98}, "charges_of_unlike_sites_e": {"Gd1": 1.36, "Gd2": 1.55}, "mean_basin_volumes_Å3": {"Gd": 18.9, "Ge": 32.6, "C": 17.2}}, "ground_state": {"method": "r²SCAN", "program": "our DFT code", "energy_above_hull_meV_per_atom": 39, "magnetic_order": "antiferromagnetic"}, "notes_on_the_results": {"notes": ["The remaining notes are on the crystal's structure and ground state.", "In its magnetic order, a distortion strains the crystal by up to 0.3% and shifts atoms by up to 0.04 Å, which is averaged out in the structure that is given."]}, "run_times": {"this_property": ["Our DFT code, r²SCAN single point with Bader charges (36 atoms, 144 k-points, spin-polarised): 6.8 min on 16 vCPUs (AMD EPYC)."]}}